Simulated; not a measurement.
{"formula": "Zr2Mn2Si2C", "space_group": "C2/m", "property": "altermagnetism and spin splitting", "method": {"name": "r²SCAN", "program": "dft", "known_error": "Its classing of a given order agreed with a second analysis for all 137 antiferromagnets in our tests, so it is as sure as the calculated order and structure."}, "notes": ["The remaining notes are on the crystal's structure and ground state.", "r²SCAN can give a metal moments that are too large, or that the real one lacks, and can choose the wrong order."], "structure": {"cell": {"a": 10.228, "b": 3.633, "c": 6.529, "beta": 125.47}, "sites": [["Zr", "4i", 0.435, 0, 0.7099], ["Mn", "4i", 0.2068, 0, 0.0924], ["Si", "4i", 0.1417, 0, 0.672], ["C", "2a", 0, 0, 0]], "relaxed_in": "r²SCAN", "starting_structure": "a calculated one from the Alexandria database"}, "values": {"is_altermagnet": false, "largest_spin_moment_within_a_sphere_μB": 1.64}, "ground_state": {"method": "r²SCAN", "program": "dft", "energy_above_hull_meV_per_atom": 65, "magnetic_order": "antiferromagnetic"}, "notes_on_the_results": {"notes": ["In the calculated order, spins are parallel out to 3.63 Å, and opposed in all of the Mn–Mn pairs at 3.66 Å and in all at 5.16 Å. The real crystal's pattern can be another.", "It isn't an altermagnet, since a translation takes one spin's atoms to the other's, which makes the two spins' bands the same at every k-point. None of the orders that were searched is one."]}}